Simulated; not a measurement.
{"formula": "Rb2LaThS4", "space_group": "P2/m", "property": "electric field gradients and quadrupole couplings", "method": {"name": "r²SCAN+rVV10", "program": "dft", "known_error": "In our tests on 74 crystals, 83 quadrupole couplings of various elements lay typically 10% from the measured ones, and within 25% four times in five, though small ones can be far off."}, "notes": ["The gradients are for atoms at rest. Vzz is the tensor's principal value of largest size. A coupling is the size of eQVzz/h, for the isotope's tabulated quadrupole moment Q (Stone, IAEA, INDC(NDS)-0833, 2021). A site's number counts its element's sites in the structure's order.", "Spin–orbit coupling is left out, which can move the gradients at and beside Th. In our tests it moved some heavy elements' by next to nothing, and Bi's in Bi₂Se₃ by over half.", "We haven't compared a gradient at Th with measurement, so the known error doesn't cover it."], "caution": "Some of these results are doubtful; see the notes after them.", "values": {"sites": {"Rb1": {"Vzz_1e21_V_per_m2": -4.54, "asymmetry": 0.2, "isotope": "87Rb", "quadrupole_coupling_size_MHz": 14.7, "highest_NQR_line_MHz": 7.38}, "Rb2": {"Vzz_1e21_V_per_m2": -5.35, "asymmetry": 0.2, "isotope": "87Rb", "quadrupole_coupling_size_MHz": 17.3, "highest_NQR_line_MHz": 8.69}, "La": {"Vzz_1e21_V_per_m2": 5.55, "asymmetry": 0.09, "Vzz_axis": "at 64° to its shortest bond (to S)", "isotope": "139La", "quadrupole_coupling_size_MHz": 27.7, "highest_NQR_line_MHz": 5.92}, "Th": {"Vzz_1e21_V_per_m2": 10.7, "asymmetry": 0.25, "isotope": "229Th", "quadrupole_coupling_size_MHz": 806, "highest_NQR_line_MHz": 239}, "S1": {"Vzz_1e21_V_per_m2": 0.17, "asymmetry": 0.88, "isotope": "33S", "quadrupole_coupling_size_MHz": 0.284, "highest_NQR_line_MHz": 0.159}, "S2": {"Vzz_1e21_V_per_m2": -0.36, "asymmetry": 0.46, "isotope": "33S", "quadrupole_coupling_size_MHz": 0.608, "highest_NQR_line_MHz": 0.315}}}, "structure": {"cell": {"a": 7.286, "b": 4.202, "c": 8.011, "beta": 107.58}, "sites": [["Rb", "1a", 0, 0, 0], ["Rb", "1e", 0.5, 0.5, 0], ["La", "1f", 0, 0.5, 0.5], ["Th", "1g", 0.5, 0, 0.5], ["S", "2m", 0.245, 0, 0.7045], ["S", "2n", 0.2749, 0.5, 0.2975]], "relaxed_in": "r²SCAN+rVV10", "starting_structure": "a calculated one from the Alexandria database"}, "ground_state": {"method": "r²SCAN+rVV10", "program": "dft", "energy_above_hull_meV_per_atom": 39, "magnetic_order": "none"}, "notes_on_the_results": {"notes": ["At Rb1, Rb2, Th, S1 and S2, a coarser mesh of k-points may change the gradient by up to a quarter, or by 0.04 × 10²¹ V/m² where it is small.", "Where the asymmetry is near 1, Vzz's sign and axis say little."]}, "run_times": {"this_property": ["r²SCAN+rVV10 single point with electric field gradients, 2 runs (8 atoms): 24 s (840 k-points) and 38 s (1,680 k-points) on 16 vCPUs (Intel Xeon)."]}}